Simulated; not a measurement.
{"formula": "SrRh2F11", "space_group": "I4/mcm", "property": "lattice thermal conductivity", "of": {"temperature_K": 600}, "method": {"name": "the phonons' Boltzmann equation with three-phonon, four-phonon and isotope scattering but none by spins, and wave-like tunnelling between branches, on forces from r²SCAN", "program": "The DFT code, phono3py 4.13 and FourPhonon 1.3, with our own scripts for the force constants", "known_error": "Our test against measurement left out runs that failed such a check."}, "notes": ["The crystal is taken as perfectly ordered, and any mixing of its elements on one kind of site, as in a solid solution, would usually lower the conductivity, and greatly if their masses differ widely.", "An element's sites are numbered in the order in which the structure lists them.", "Wavevectors q are in the reciprocal axes of the conventional cell.", "The remaining notes are on the crystal's structure and ground state.", "r²SCAN can choose the wrong magnetic order, or give one to a crystal that really has none."], "caution": "Some of these results are doubtful; see the notes after them.", "values": {"conductivity_W_per_m_K": null}, "structure": {"cell": {"a": 8.948, "c": 10.621}, "sites": [["Sr", "4a", 0, 0, 0.25], ["Rh", "8h", 0.1573, 0.6573, 0], ["F", "4d", 0, 0.5, 0], ["F", "8h", 0.3017, 0.8017, 0], ["F", "32m", 0.0551, 0.2339, 0.3746]], "relaxed_in": "r²SCAN", "starting_structure": "a calculated one from the Alexandria database"}, "ground_state": {"method": "r²SCAN", "program": "dft", "energy_above_hull_meV_per_atom": 20, "magnetic_order": "ferromagnetic", "kind_of_order_is_decided_in_this_method": false}, "notes_on_the_results": {"notes": ["The conductivity isn't settled, since the fitted force constants miss the cubic forces by 26.4%, where the limit is 25%. That is a failure of the fit, which in a magnet or a metal can come of the electrons changing their state as the atoms move.", "Its phonons' widths are on average 26.8% of their frequencies, counting none as over 100%, where we trust this perturbation theory only up to 8%. Without four-phonon scattering, whose calculated rates are unsure once they are so high, the mean width would be 11.7%. The solution itself came to 0.66 W/(m K), as a mean over directions. That and the figures below may be far off, and count as no values. In our tests, crystals that were too anharmonic mostly came out at 0.4 to 0.9 times their measured conductivities, but CuI at 4 times. The force constants were fitted to the forces in 50 randomly displaced supercells, without the long-range forces of Born charges, for which the crystal's gap in r²SCAN is too narrow.", "By direction, the solution came to 0.67 W/(m K) in the plane of a and b, and 0.63 along c.", "The forces are those of the ferromagnetic state that was calculated, at 0 K. Its spins then have less symmetry than the crystal, so the fit averages the force constants over their domains, and misses the harmonic forces by 7.3%. Heat that the spins carry is left out, and so is their scattering of phonons. That scattering would lower the lattice's part, above all where the spins are disordered. In our test at 300 K, MnF₂, MnO and MnTe, and NiO and Fe₂O₃ with a U, came out at 0.7 to 1.4 times their measured conductivities, but Cr₂O₃ at 3.4 times.", "The heat capacity is 2.59 MJ/(m³ K). In displacements as large as classical thermal motion's, the cubic forces are 26% of the harmonic ones. The strongest bonds set that figure, which says little of a loosely held atom. Over all the modes, most of which carry little heat, the phonons' widths are on average 26.8% of their frequencies, and would be 11.7% without four-phonon scattering. Four-phonon collisions make 39% of the scattering of those that carry the heat.", "Half of the heat is carried by phonons below 38 cm⁻¹, and nine tenths below 528, in a spectrum that reaches 676 and whose widest gap runs from 324 to 448. Half is carried by free paths of over 0.71 nm, in modes that hold 1.1% of the heat capacity. Half is carried by phonons that are faster than 1.8 km/s, and half by those that live longer than 0.38 ps. These medians follow whichever modes still carry the heat, so more scattering can raise them.", "By frequency, in steps of 100 cm⁻¹ from zero, the shares of the heat are 68, 8, 7, 1, 4, 5 and 7%. By branch, counted from the lowest at each wavevector, the first 6 carry 24, 20, 7, 5, 2 and 2%, and the other 78 together 41%.", "These are the 8 modes with the largest shares of the heat on this mesh of 250 wavevectors, each with its number of equivalent wavevectors, its frequency, speed and lifetime, and their joint share: branch 1 at q = (1/5, 0, 1/5), ×8, 20 cm⁻¹, 2.0 km/s, 4.9 ps, 8.0%; branch 1 at q = (1/5, 0, 0), ×4, 18 cm⁻¹, 2.2 km/s, 5.2 ps, 6.4%; branch 2 at q = (1/5, 0, 0), ×4, 18 cm⁻¹, 2.2 km/s, 4.2 ps, 5.3%; branch 2 at q = (1/5, 0, 1/5), ×8, 23 cm⁻¹, 2.1 km/s, 2.5 ps, 4.3%; branch 2 at q = (0, 0, 1/5), ×2, 16 cm⁻¹, 2.5 km/s, 6.1 ps, 3.6%; branch 1 at q = (0, 0, 1/5), ×2, 16 cm⁻¹, 2.5 km/s, 6.1 ps, 3.6%; branch 4 at q = (1/5, 0, 0), ×4, 34 cm⁻¹, 4.3 km/s, 0.52 ps, 2.6%; branch 2 at q = (1/5, 1/5, 1/5), ×8, 27 cm⁻¹, 2.0 km/s, 1.6 ps, 2.3%. The modes nearest Γ also stand for the longer waves that the mesh misses, so their shares, and those of the lowest frequencies, depend on the mesh. The four-phonon rates are sampled at random, so the lifetime and share of a mode that is scattered mostly that way can be far off.", "It would be 22% higher without four-phonon scattering, the same with one isotope of each element, and the same by relaxation times, which treat every collision as resisting the flow. Tunnelling between modes gives 81% of it, or 0.54 W/(m K), which is left out of the shares of the heat above. Our own correction for the longest sound waves, which phono3py's mesh samples poorly, gives 3% of the conductivity. In grains of 100 nm, whose walls scatter every phonon, it is 0.65 W/(m K), or 98% as much. That includes 0.54 W/(m K) of tunnelling, which was calculated again with the walls' scattering added to the modes' widths. Of the heat in those grains, tunnelling aside, half is carried below 43 cm⁻¹ and nine tenths below 532, and the lowest three branches carry 48%. With tunnelling, the conductivity within such a grain is 0.67 W/(m K) along a, 0.67 along b and 0.62 along c. Tunnelling isn't calculated again for the mean values without four-phonon scattering and with one isotope of each element, but is held at 0.54 W/(m K).", "By the fitted force constants, the lowest optical mode at Γ is 38 cm⁻¹, with 96% of its kinetic energy on F (44% on F3 and 38% on F2); and the lowest mode of the waves that double the cell, at the zone-boundary point q = (0, 0, 1), is 6 cm⁻¹, with 88% of its kinetic energy on F (44% on F3 and 36% on F2) and 12% on Rh. Under 40 cm⁻¹ the fit can be off by tens of cm⁻¹, and can hide a weak instability. A mode can be low because its atoms are heavy, so these shares needn't show which atom is held most loosely.", "At 600 K its phonons are strongly damped. Heat then also shifts their frequencies, which is left out, and can change the value by a third or more.", "Its harmonic spectrum, by frozen waves, leaves it unsettled whether any mode is imaginary. The lowest came out at 14i cm⁻¹ at the zone-boundary point q = (0, 0, 1).", "The remaining notes are on the crystal's structure and ground state.", "The magnetic order is undecided, since no other order was obtained on this structure.", "A distortion to a lower symmetry shifts atoms by up to 0.06 Å, which is averaged out in the structure that is given.", "Without a U, the gap in r²SCAN of a compound with moments on an open d shell can be several times too narrow.", "The ground state leaves out spin–orbit coupling, which is strong on Rh, and can change or remove the moments, and with them the order and any gap."]}, "run_times": {"this_property": ["Drawing of randomly displaced supercells: 4 s on 4 vCPUs (AMD EPYC).", "r²SCAN single point, 54 runs (spin-polarised): from 1.8 min (84 atoms, 18 k-points) to 27 min (140 atoms, 36 k-points) on 16 vCPUs, summing to 6.6 h.", "phono3py and FourPhonon, phonon Boltzmann transport with three-phonon scattering and randomly sampled four-phonon processes, after a fit of force constants to given forces (28 atoms, 250 three-phonon q-points): 4.3 min on 16 vCPUs (Intel Xeon).", "Together these used 107 vCPU-hours."]}}